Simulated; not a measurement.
{"formula": "CaFe2(SeO3)4", "space_group": "P1", "property": "band gap and magnetic moments under pressure", "method": {"name": "r²SCAN+U (U = 2.5 eV on Fe), from cells of slightly less and more volume with the shape and atoms relaxed, at 0 K", "program": "dft", "known_error": "In our tests of r²SCAN on nine mostly stiff crystals without moments, the gap's dE/d ln V was on average 1.0 eV from the measured one and its dE/dP 7 meV per GPa, though a soft crystal's error per GPa can be many times that, and those tests say nothing of a magnet's slopes."}, "notes": ["The remaining notes are on the crystal's structure and ground state.", "In our tests on oxides, the gap in r²SCAN with a U missed measured ones by 0.5 eV on average, and was about as often too wide as too narrow.", "r²SCAN+U can choose the wrong magnetic order, or give one to a crystal that really has none."], "caution": "Some of these results are doubtful; see the notes after them.", "values": {"gap_slope_with_pressure_meV_per_GPa": 10.8, "gap_slope_with_log_volume_eV": -0.61, "least_direct_gap_slope_with_log_volume_eV": -0.56, "log_moment_slope_with_log_volume": 0.0, "hydrostatic_bulk_modulus_GPa": 56.3}, "structure": {"cell": {"a": 5.213, "b": 6.705, "c": 7.518, "alpha": 93.88, "beta": 92.56, "gamma": 96.55}, "sites": [["Ca", "1a", -0.0124, -0.0005, 0.0009], ["Fe", "1a", 0.1003, 0.9895, 0.4758], ["Fe", "1a", 0.5905, 0.4881, 0.9711], ["Se", "1a", 0.0781, 0.4379, 0.7191], ["Se", "1a", 0.1125, 0.5389, 0.2294], ["Se", "1a", 0.5899, 0.7921, 0.6473], ["Se", "1a", 0.6021, 0.1822, 0.2952], ["O", "1a", 0.0913, 0.6977, 0.4108], ["O", "1a", 0.1013, 0.2808, 0.5359], ["O", "1a", 0.2294, 0.3231, 0.888], ["O", "1a", 0.2975, 0.0606, 0.2493], ["O", "1a", 0.4257, 0.992, 0.621], ["O", "1a", 0.4315, 0.5866, 0.1888], ["O", "1a", 0.5329, 0.7515, 0.8661], ["O", "1a", 0.6799, 0.2347, 0.0812], ["O", "1a", 0.7587, 0.3866, 0.7574], ["O", "1a", 0.7855, 0.9879, 0.3039], ["O", "1a", 0.8975, 0.9163, 0.6898], ["O", "1a", 0.9526, 0.6508, 0.0624]], "relaxed_in": "r²SCAN+U (U = 2.5 eV on Fe)", "starting_structure": "a guess, made by putting other elements into another crystal's structure, and relaxing or resizing it with learned potentials"}, "ground_state": {"method": "r²SCAN+U", "program": "dft", "energy_above_hull_meV_per_atom": 4, "band_gap_eV": 2.39, "magnetic_order": "antiferromagnetic"}, "notes_on_the_results": {"notes": ["With 2% less and more volume (steps of 0.02 in ln V), and the shape and atoms relaxed, in the same magnetic order, the pressure changes by +1.19 and −1.07 GPa, which is a bulk modulus of 56.3 GPa. Each 1% of volume changes a by 0.17%, b by 0.49% and c by 0.30%, and the angles too.", "The r²SCAN+U gap changes by +12 meV when squeezed and by −12 meV when stretched, so dE/d ln V is −0.61 eV and dE/dP is 10.8 meV per GPa.", "The least direct gap changes by +11 meV when squeezed and by −12 meV when stretched, so its dE/d ln V is −0.56 eV and its dE/dP is 9.9 meV per GPa.", "The integral of the spin density's size, which is 0.52 μB per atom, changes by 0.00% when squeezed and by 0.00% when stretched, so d ln m/d ln V is 0.00.", "A slope of under 1 eV in the volume is within the method's error, so even its sign is unsure."]}, "run_times": {"this_property": ["r²SCAN+U relaxation in a fixed cell, 9 runs (38 atoms, 80 k-points, spin-polarised): from 2.4 min (4 steps) to 4.0 min (6 steps) on 16 vCPUs (AMD EPYC), summing to 31 min.", "r²SCAN+U single point with band energies, 3 runs (38 atoms, 80 k-points, bands at 53 k-points, spin-polarised): 1.9 to 2.5 min each on 16 vCPUs (AMD EPYC), summing to 6.8 min.", "Together these used 9.9 vCPU-hours."]}}